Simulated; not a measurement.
{"formula": "SrCaF4", "space_group": "R-3m", "property": "Seebeck coefficient against doping and temperature", "of": {"carriers": "electrons"}, "method": {"name": "Boltzmann equation at a constant relaxation time, on HSE06's bands with spin–orbit coupling, as our own script fitted them to its levels and r²SCAN's", "program": "The DFT code and BoltzTraP2 26.3.1", "known_error": "In our only tests with gaps over 1 eV in r²SCAN, on three oxides and TiCoSb, whose gaps reach 2.2 eV, it fell short of all 14 measured coefficients, typically by a third."}, "notes": ["BoltzTraP2 interpolated the bands from 129 k-points that symmetry leaves distinct, and misses further points near the edges by about 1 meV.", "Each mass is that of one parabolic band with as many electrons and the same conductivity or Seebeck coefficient.", "The values without an axis are for grains of all orientations side by side.", "While one sign of carrier conducts, the coefficient depends on how the relaxation time changes with energy, and not on its length. The second set of values has scattering in proportion to the density of states, which in doped crystals missed measurements by more, nearly always falling short, and sometimes had the wrong sign.", "The highest power factor is sought among the dopings of 10¹⁷ to 10²¹ per cm³ that give the coefficient the carriers' own sign, and leave the Fermi level within 0.5 eV of the gap.", "Doping only moves the Fermi level in the static crystal's bands, which is crude at 10²¹ per cm³. Phonon drag and polarons are left out, and whether the crystal can be so doped or so heated isn't calculated.", "The remaining notes are on the crystal's structure and ground state.", "The gap of a halide in r²SCAN is typically 25 to 35% too narrow, by our tests."], "caution": "Some of these results are doubtful; see the notes after them.", "structure": {"cell": {"a": 3.979, "c": 19.408}, "sites": [["Sr", "3a", 0, 0, 0], ["Ca", "3b", 0, 0, 0.5], ["F", "6c", 0, 0, 0.1292], ["F", "6c", 0, 0, 0.3794]], "relaxed_in": "r²SCAN", "starting_structure": "a calculated one from the Alexandria database"}, "values": {"net_doping_per_cm3": [1e+18, 1e+19, 1e+20, 1e+21], "seebeck_coefficient_microvolt_per_K": {"300 K": [-413, -221, -73, null], "600 K": [-503, -307, -130, null], "900 K": [-555, -358, -173, null]}, "seebeck_coefficient_with_scattering_by_density_of_states_microvolt_per_K": {"300 K": [-364, -178, -49, null], "600 K": [-455, -261, -95, null], "900 K": [-508, -311, -132, null]}, "seebeck_coefficient_by_axis_microvolt_per_K": {"a": {"300 K": [-413, -221, -73, null], "600 K": [-503, -307, -130, null], "900 K": [-556, -358, -173, null]}, "c": {"300 K": [-413, -221, -73, null], "600 K": [-502, -306, -130, null], "900 K": [-555, -358, -172, null]}}, "conductivity_over_relaxation_time_1e18_per_ohm_m_s": {"300 K": [0.052, 0.52, 5.1, null], "600 K": [0.051, 0.51, 5.0, null], "900 K": [0.05, 0.5, 5.0, null]}, "conductivity_over_relaxation_time_by_axis_1e18_per_ohm_m_s": {"a": {"300 K": [0.053, 0.52, 5.1, null], "600 K": [0.052, 0.52, 5.1, null], "900 K": [0.051, 0.51, 5.0, null]}, "c": {"300 K": [0.051, 0.51, 5.0, null], "600 K": [0.05, 0.5, 4.9, null], "900 K": [0.05, 0.49, 4.9, null]}}, "fermi_level_above_the_conduction_band_bottom_eV": {"300 K": [-0.06, 0.01, 0.14, null], "600 K": [-0.17, -0.05, 0.13, null], "900 K": [-0.31, -0.12, 0.1, null]}, "conductivity_mass_in_electron_masses": {"300 K": [0.54, 0.54, 0.55, null], "600 K": [0.55, 0.55, 0.56, null], "900 K": [0.56, 0.56, 0.57, null]}, "seebeck_mass_in_electron_masses": {"300 K": [0.53, 0.53, 0.54, null], "600 K": [0.54, 0.54, 0.54, null], "900 K": [0.54, 0.54, 0.54, null]}, "highest_power_factor_over_relaxation_time_1e10_W_per_m_K2_s": {"300 K": 3.1, "600 K": 8.5, "900 K": 15}, "doping_at_that_power_factor_per_cm3": {"300 K": 4e+19, "600 K": 1e+20, "900 K": 2e+20}, "seebeck_coefficient_at_that_power_factor_microvolt_per_K": {"300 K": -129, "600 K": -133, "900 K": -135}, "gap_of_these_bands_eV": 9.04}, "ground_state": {"method": "r²SCAN", "program": "dft", "energy_above_hull_meV_per_atom": 15, "magnetic_order": "none"}, "notes_on_the_results": {"notes": ["The bands are r²SCAN's, corrected by a fit to HSE06's own levels at 58 k-points. Near the edges the fit misses a point that is left out of it by about 1 meV, on average.", "The bands have a gap of 9.04 eV, against a gap of 7.62 eV in r²SCAN with spin–orbit coupling.", "Within 0.3 eV of their bottom, the conduction bands have minima at Γ (one valley).", "A null Seebeck coefficient at one doping is where the Fermi level would lie over 0.5 eV beyond the gap, which wasn't calculated."]}, "run_times": {"this_property": ["r²SCAN+SOC single point with band energies, 2 runs (6 atoms, 108 k-points): 5 s (bands at 95 k-points) and 8 s (bands at 58 k-points) on 16 vCPUs.", "r²SCAN+SOC single point with band energies, 2 runs (6 atoms, 108 k-points): 9 s (bands at 16 k-points) and 10 s (bands at 10 k-points) on 4 vCPUs (Intel Xeon).", "Gaussian-process model of a hybrid's correction to the bands, 3 runs: 1 to 2 s each on 4 vCPUs (Intel Xeon), summing to 4 s.", "HSE06+SOC single point with band energies, 2 runs (6 atoms, 64 k-points, light settings): 55 s (bands at 20 k-points) and 71 s (bands at 28 k-points) on 16 vCPUs (Intel Xeon).", "BoltzTraP2, band interpolation and Boltzmann transport (6 atoms, 8 bands, 129 irreducible k-points): 7 s on 4 vCPUs (Intel Xeon).", "BoltzTraP2, band interpolation and search for valleys (6 atoms, 8 bands, 129 irreducible k-points): 4 s on 4 vCPUs (Intel Xeon).", "Together these used 39 vCPU-minutes."]}}